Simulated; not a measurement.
{"formula": "Tb5Pd2In4", "space_group": "Pbam", "property": "relaxed structure and formation energy", "method": {"name": "r²SCAN", "program": "our DFT code", "known_error": "On compounds of trivalent lanthanides with 4f in the core in our tests, it missed measured volumes by 1.5% and five formation enthalpies by 0.1 eV per atom on average. Its competing phases and elements may have used any of our builds. Put on one zero, their energies agreed within 0.13 meV per atom in nine of ten, but about one magnetic run in fifty ended in another state."}, "notes": ["A learned potential took the relaxation's first steps, and DFT finished it. No distortion of lower symmetry was looked for, except any that an order of spins or orbitals brings, so the crystal may be unstable against one.", "The hull is built from a list of measured and predicted phases of these elements, in the same method. Most of those were relaxed by a learned potential and then loosely by DFT, which in a few left the potential's cell as it was.", "The states at the Fermi level are averaged over about 0.1 eV.", "A label such as Tb1 counts that element's sites, in the structure's order.", "Our list of phases has no other structure of this formula, so none was compared.", "Tb is calculated as trivalent, with its 4f electrons held in the core, so their moment and levels are left out. Its PAW file is pslibrary's, regenerated with an added f projector that was set by agreement with VASP.", "Holding 4f in the core leaves false steps in formation energy from one lanthanide to the next. The energy above the hull mostly cancels these steps. A frozen 4f shell overstates the lanthanides' contraction."], "caution": "Some of these results are doubtful; see the notes after them.", "values": {"formation_energy_eV_per_atom": -0.812, "energy_above_hull_meV_per_atom": 0, "band_gap_eV": 0.0, "states_at_fermi_level_per_eV_per_atom": 0.57, "unenhanced_sommerfeld_coefficient_mJ_per_K2_per_mol_of_atoms": 1.34, "density_g_per_cm3": 9.08, "volume_Å3_per_atom": 24.38, "magnetic_order_without_4f_moments": "ferromagnetic", "kind_of_order_is_decided_in_this_method": false, "net_moment_without_4f_moments_μB_per_formula_unit": 0.26, "dimensions_of_bonding": 3, "is_polar": false, "nearest_neighbours_Å": {"Tb–Pd": 2.85, "Pd–In": 2.94, "Tb–In": 3.22}, "neighbours": {"Tb1": "8 In (4 at 3.22 and 4 at 3.34 Å) and 4 Tb (2 at 3.43 and 2 at 3.65 Å) [cuboctahedron]", "Tb2": "2 Pd at 2.85 Å (80° apart), 6 In (2 at 3.22, 2 at 3.31 and 2 at 3.40 Å) and 5 Tb at 3.43 to 3.74 Å", "Tb3": "4 Pd (2 at 2.95 and 2 at 2.96 Å), 6 In (2 at 3.32, 2 at 3.33 and 2 at 3.40 Å) and 3 Tb (2 at 3.65 and 1 at 3.74 Å)", "Pd": "6 Tb (2 at 2.85, 2 at 2.95 and 2 at 2.96 Å) and 3 In (1 at 2.94, 1 at 2.99 and 1 at 3.31 Å)", "In1": "2 Pd at 2.94 and 3.31 Å, 3 In (1 at 3.29 and 2 at 3.65 Å) and 8 Tb at 3.31 to 3.40 Å", "In2": "1 Pd at 2.99 Å, 8 Tb (4 at 3.22, 2 at 3.32 and 2 at 3.40 Å) and 3 In (1 at 3.29 and 2 at 3.65 Å) [distorted anticuboctahedron]"}, "shortest_distances_of_other_pairs_Å": {"Pd–Pd": 3.65}, "lowest_mixture_of_other_formulas": [{"formula": "Tb11Pd4In9", "space_group": "Cmmm", "share_of_atoms": 0.935, "formation_energy_eV_per_atom": -0.802, "structure_is_from": "the Materials Project"}, {"formula": "Tb2Pd2In", "space_group": "P4/mbm", "share_of_atoms": 0.065, "formation_energy_eV_per_atom": -0.949, "structure_is_from": "the Materials Project"}], "energy_above_that_mixture_meV_per_atom": -1}, "structure": {"cell": {"a": 8.049, "b": 18.241, "c": 3.653}, "sites": [["Tb", "2a", 0, 0, 0], ["Tb", "4g", 0.1178, 0.4171, 0], ["Tb", "4g", 0.2434, 0.22, 0], ["Pd", "4h", 0.0265, 0.3045, 0.5], ["In", "4h", 0.0753, 0.8501, 0.5], ["In", "4h", 0.2096, 0.5692, 0.5]], "relaxed_in": "r²SCAN", "before_relaxation": {"source": "a calculated one from the Materials Project", "space_group": "Pbam", "cell": {"a": 8.064, "b": 18.262, "c": 3.649}, "sites": [["Tb", "2a", 0, 0, 0], ["Tb", "4g", 0.1175, 0.4172, 0], ["Tb", "4g", 0.2432, 0.2197, 0], ["Pd", "4h", 0.0273, 0.3046, 0.5], ["In", "4h", 0.0762, 0.8499, 0.5], ["In", "4h", 0.2098, 0.5691, 0.5]]}}, "measured": ["The measured Curie temperature is 97 K, with antiferromagnetic order at lower temperatures, by magnetic susceptibility, on a polycrystal (Baran et al., Journal of Alloys and Compounds, 2021). The calculation holds the 4f electrons of Tb in the core, and so leaves out their moments."], "notes_on_the_results": {"notes": ["Its only moments lie outside the 4f shells of Tb. The real crystal's order would be set by the 4f moments, which are left out.", "The formation energy is relative to hcp Tb (taken without spin, though weak 5d moments would lower that metal by about 20 meV per atom in r²SCAN with 4f frozen), fcc Pd (ferromagnetic in r²SCAN, unlike the real metal; the moments lower that metal by about 10 meV per Pd atom) and tetragonal In.", "The relaxed crystal is itself among the listed phases, one from the Materials Project, and the Materials Project or the COD lists a sample in its space group.", "The magnetic order is undecided, since the lowest states are too close to rank with confidence. DFT often gives a metal weak moments, outside its 4f shells, that the real one lacks, so this one's may not be real. In the real crystal, ordered 4f spins can induce such weak moments, and set their order."]}, "run_times": {"relaxation_and_ground_state": ["The learned potential PET-OMat, first guess at the structure, which DFT may not use (22 atoms): 11 s on 4 vCPUs (AMD EPYC).", "Our DFT code, r²SCAN single point, 3 runs (22 atoms): from 28 s (64 k-points, light settings) to 98 s (20 k-points, spin-polarised) on 4 vCPUs (AMD EPYC), summing to 2.6 min.", "Our DFT code, r²SCAN single point, 9 runs: from 17 s (22 atoms, 64 k-points, spin-polarised, light settings) to 2.5 min (44 atoms, 30 k-points, spin-polarised, light settings) on 16 vCPUs (AMD EPYC), summing to 8.1 min.", "Our DFT code, r²SCAN relaxation, 3 runs (22 atoms): from 29 s (80 k-points, 5 steps) to 82 s (180 k-points, spin-polarised, 3 steps) on 16 vCPUs (AMD EPYC), summing to 2.6 min.", "Our DFT code, r²SCAN single point with band energies (22 atoms, 180 k-points, bands at 118 k-points, spin-polarised): 2.1 min on 16 vCPUs (AMD EPYC).", "Together these used 3.6 vCPU-hours."]}}